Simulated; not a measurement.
{"formula": "FeRh4IrPt2", "space_group": "P2/m", "property": "magnetic ground state among collinear orders", "method": {"name": "r²SCAN", "program": "dft", "known_error": "On metals of V to Ni other than oxides and halides in our tests, it told rightly whether a magnet has a net moment or is an antiferromagnet in 82 of 96, made strong magnets' net moments 14% too large on average, and gave moments to 13 of 22 that have no magnetic order. Its competing phases and elements may have used any of our builds. Put on one zero, their energies agreed within 0.13 meV per atom in nine of ten, but about one magnetic run in fifty ended in another state."}, "notes": ["The moments are spins alone, and a site's is that within a sphere whose radius is about 0.4 of its atom's shortest bond.", "A label such as Rh1 counts that element's sites, in the structure's order.", "The values with spin–orbit coupling rest on a further run, with no atom moved and the spins started along c. All the others leave it out.", "r²SCAN puts the magnetic metals Cr, Fe and Co too low in energy beside many of their compounds, so one that has been made can seem unstable, most of all where that element is among its competing phases.", "Plain r²SCAN's moments in the antiferromagnetic metals that we tested were about right where the measured ones are large, but 1 to 2 μB too high where those are about 2 μB or less. Plain r²SCAN also gives moments, small or large, to many metals that have no magnetic order."], "caution": "Some of these results are doubtful; see the notes after them.", "values": {"magnetic_order": "antiferromagnetic", "kind_of_order_is_decided_in_this_method": true, "net_moment_μB_per_formula_unit": 0.0, "site_moments_μB": {"Fe": [3.32, -3.32], "Rh1": [0.04, -0.04], "Rh2": [0.21, -0.21]}, "with_spin_orbit": {"sizes_of_spin_moments_μB": {"Fe": 3.31, "Rh": {"from": 0.05, "to": 0.23}}}, "without_it_on_the_same_k_points": {"sizes_of_spin_moments_μB": {"Fe": 3.32, "Rh": {"from": 0.04, "to": 0.23}}}, "list_of_orders": [{"order": "the ground state's order (spins opposed in none of the Fe–Fe pairs at 2.72 Å, all at 4.68 Å and all at 9.02 Å)", "energy_meV_per_magnetic_atom": -82}, {"order": "spins opposed in none of the Fe–Fe pairs at 2.72 Å, all at 4.68 Å and none at 9.02 Å", "energy_meV_per_magnetic_atom": -66}, {"order": "spins opposed in all of the Fe–Fe pairs at 2.72 Å, none at 4.68 Å and none at 9.02 Å", "energy_meV_per_magnetic_atom": -50}, {"order": "spins opposed in half of the Fe–Fe pairs at 2.72 Å, none at 4.68 Å and none at 9.02 Å", "energy_meV_per_magnetic_atom": -21}, {"order": "parallel spins", "energy_meV_per_magnetic_atom": 0}]}, "structure": {"cell": {"a": 4.662, "b": 2.72, "c": 9.016, "beta": 100.38}, "sites": [["Fe", "1a", 0, 0, 0], ["Rh", "2m", 0.2562, 0, 0.7596], ["Rh", "2n", 0.2401, 0.5, 0.2381], ["Ir", "1e", 0.5, 0.5, 0], ["Pt", "1f", 0, 0.5, 0.5], ["Pt", "1g", 0.5, 0, 0.5]], "relaxed_in": "r²SCAN", "starting_structure": "a calculated one from the Alexandria database"}, "ground_state": {"method": "r²SCAN", "program": "dft", "energy_above_hull_meV_per_atom": 63}, "notes_on_the_results": {"notes": ["By their coarse meshes of k-points, the list's energies can be several meV off.", "Spins are parallel out to 2.72 Å, and opposed in all of the Fe–Fe pairs at 4.66 Å and in all at 5.40 Å. The spins form alternating (1 0 −1) layers, 4.4 Å apart.", "This is the lowest state found from 12 collinear starts. The list's distances and energies, per Fe, are from rougher runs with fewer k-points, on the structure relaxed from parallel spins. With the two compared states relaxed and with the full k-points, this state lies 89 meV per Fe below parallel spins. The list leaves out further states, from −16.9 up."]}}